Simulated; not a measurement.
{"formula": "AgSn2As3", "space_group": "Cc", "property": "lattice thermal conductivity", "of": {"temperature_K": 300}, "method": {"name": "the phonons' Boltzmann equation with three-phonon, four-phonon and isotope scattering but none by electrons, and wave-like tunnelling between branches, on forces from r²SCAN+rVV10", "program": "The DFT code, phono3py 4.13 and FourPhonon 1.3, with our own scripts for the force constants", "known_error": "In our test of r²SCAN near 300 K on 44 crystals that are bonded in three dimensions, it lay typically 13% above single crystals' measured values and 50% above polycrystals', and one in ten was off by a factor of 2. None of those was a metal or a magnet, or held hydrogen."}, "notes": ["The crystal is taken as perfectly ordered, and any mixing of its elements on one kind of site, as in a solid solution, would usually lower the conductivity, and greatly if their masses differ widely.", "The conductivity is a mean over directions, for the perfect lattice as it is at 0 K, whether or not that survives to this temperature.", "The force constants were fitted to the forces in 142 randomly displaced supercells, without the long-range forces of Born charges, which need a gap.", "The strongest bonds set the cubic forces' share, which says little of a loosely held atom.", "The carriers' medians are weighted by the heat that each mode carries, and that of the free path needn't be the product of the other two. These medians follow whichever modes still carry the heat, so more scattering can raise them.", "Branches are counted from the lowest at each wavevector.", "The phonons' mesh has 810 wavevectors, and a listed mode's share of the heat is that of all its equivalent wavevectors together. The modes nearest Γ also stand for the longer waves that the mesh misses, so their shares, and those of the lowest frequencies, depend on the mesh. The four-phonon rates are sampled at random, so the lifetime and share of a mode that is scattered mostly that way can be far off.", "Tunnelling between branches is in the conductivity, and is left out of the shares of the heat and of the medians.", "This cell is nearly made up of copies of a smaller one, whose branches it folds together, so tunnelling's share isn't settled. In our test, on structures that a learned potential relaxed and with its forces, practically pure MgO, Si and AlN in cells of 16 to 64 atoms got 11 to 25% less conductivity than in their own cells, and up to 22% of it counted as tunnelling, against under 1%.", "An element's sites are numbered in the order in which the structure lists them.", "The heat capacity and the diffusivity too are the vibrations' alone.", "The supercells' electrons are smeared by 0.2 eV, which weakens any anomaly that comes from the Fermi surface.", "Wavevectors q are in the reciprocal axes of the conventional cell.", "The values leave out spin–orbit coupling."], "caution": "The crystal's structure or ground state is in some doubt; see the notes after the results.", "structure": {"cell": {"a": 7.34, "b": 12.838, "c": 7.367, "beta": 108.94}, "sites": [["Ag", "4a", 0, 0.084, 0], ["Sn", "4a", 0.0039, 0.2505, 0.51], ["Sn", "4a", 0.0267, 0.4181, 0.012], ["As", "4a", 0.3727, 0.0805, 0.1315], ["As", "4a", 0.3876, 0.2508, 0.6277], ["As", "4a", 0.3981, 0.4192, 0.1368]], "relaxed_in": "r²SCAN+rVV10", "starting_structure": "a calculated one from the Alexandria database"}, "values": {"conductivity_W_per_m_K": 3.3, "conductivity_by_axis_W_per_m_K": {"a": 3.3, "b": 3.1, "c": 3.3}, "principal_conductivities_W_per_m_K": [3.1, 3.3, 3.4], "isotopically_pure_conductivity_W_per_m_K": 3.3, "conductivity_in_100_nm_grains_W_per_m_K": 1.7, "conductivity_by_axis_within_one_100_nm_grain_W_per_m_K": {"a": 1.7, "b": 1.6, "c": 1.9}, "frequency_below_which_heat_is_carried_in_100_nm_grains_cm-1": {"50%": 39, "90%": 100}, "percent_of_heat_by_the_lowest_three_branches_in_100_nm_grains": 49, "lattice_thermal_diffusivity_mm2_per_s": 2.2, "isochoric_heat_capacity_MJ_per_m3_K": 1.45, "heat_carriers": {"median_free_path_nm": 110, "median_speed_km_per_s": 1.8, "median_lifetime_ps": 54, "percent_of_heat_capacity_that_carries_half_the_heat": 0.52}, "frequency_below_which_heat_is_carried_cm-1": {"50%": 25, "90%": 77}, "percent_of_heat_by_frequency_cm-1": {"0 to 20": 30, "20 to 40": 42, "40 to 60": 12, "60 to 80": 6, "80 to 100": 4, "100 to 120": 4, "over 120": 2}, "percent_of_heat_by_branch": {"1": 30, "2": 25, "3": 16, "4": 3, "5": 3, "6": 3, "7 to 36": 21}, "modes_that_carry_the_most_heat": [{"branch": 3, "at": "q = (0, 1/5, 0)", "equivalent_wavevectors": 2, "frequency_cm-1": 21, "speed_km_per_s": 4.0, "lifetime_ps": 110, "percent_of_heat": 3.1}, {"branch": 3, "at": "q = (1/9, 0, 0)", "equivalent_wavevectors": 2, "frequency_cm-1": 22, "speed_km_per_s": 3.9, "lifetime_ps": 93, "percent_of_heat": 2.6}, {"branch": 1, "at": "q = (0, 1/5, 1/9)", "equivalent_wavevectors": 4, "frequency_cm-1": 13, "speed_km_per_s": 2.1, "lifetime_ps": 180, "percent_of_heat": 2.5}, {"branch": 3, "at": "q = (0, 0, 1/9)", "equivalent_wavevectors": 2, "frequency_cm-1": 22, "speed_km_per_s": 4.0, "lifetime_ps": 84, "percent_of_heat": 2.4}, {"branch": 3, "at": "q = (1/9, 1/5, 0)", "equivalent_wavevectors": 4, "frequency_cm-1": 28, "speed_km_per_s": 3.5, "lifetime_ps": 54, "percent_of_heat": 2.1}, {"branch": 1, "at": "q = (1/9, 0, 0)", "equivalent_wavevectors": 2, "frequency_cm-1": 9, "speed_km_per_s": 1.9, "lifetime_ps": 320, "percent_of_heat": 2.1}, {"branch": 2, "at": "q = (0, 1/5, 1/9)", "equivalent_wavevectors": 4, "frequency_cm-1": 16, "speed_km_per_s": 2.1, "lifetime_ps": 150, "percent_of_heat": 2.0}, {"branch": 1, "at": "q = (1/9, 1/5, 0)", "equivalent_wavevectors": 4, "frequency_cm-1": 13, "speed_km_per_s": 2.1, "lifetime_ps": 140, "percent_of_heat": 2.0}], "heat_capacity_weighted_anharmonic_linewidth_percent_of_frequency": 1.7, "cubic_forces_at_classical_thermal_displacements_percent_of_harmonic": 20, "four_phonon_percent_of_heat_carrying_phonons_scattering": 23, "tunnelling_percent_of_conductivity": null}, "ground_state": {"method": "r²SCAN+rVV10", "program": "dft", "energy_above_hull_meV_per_atom": 39, "magnetic_order": "none"}, "notes_on_the_results": {"notes": ["The direction of the lowest principal value lies along b.", "In r²SCAN+rVV10 the crystal has no gap, or one of under 0.1 eV. Heat that electrons carry, which is most of a good metal's, is left out, and so is their scattering of phonons. In our test, InAs, InSb and black phosphorus, whose calculated gaps are under 0.1 eV, came within 13% of their measured conductivities. Cu, TiC and θ-TaN came within 15% of the lattice's part in published calculations that have that scattering, but W was 4 times as high. Al was about 2 to 3.5 times as high as published even without it. TiN, HfN, TaC and NbC, which were checked for their high values, were 4 to 9 times as high as published lattice parts.", "The conductivity would be 37% higher without four-phonon scattering, and 1% lower in the relaxation-time approximation.", "Our own correction for the longest sound waves, which phono3py's mesh samples poorly, gives 15% of the conductivity.", "The grains' walls are taken to scatter every phonon. The conductivity in grains includes 0.11 W/(m K) of tunnelling, which was calculated again with the walls' scattering added to the modes' widths. The values by axis within one grain include tunnelling.", "Tunnelling isn't calculated again for the mean values without four-phonon scattering and with one isotope of each element, but is held at 0.11 W/(m K).", "By the fitted force constants, the lowest optical mode at Γ is 31 cm⁻¹, with 46% of its kinetic energy on Ag, 34% on As (20% on As3) and 20% on Sn (11% on Sn1); and the lowest mode of the waves that double the cell, at q = (0, 0, 1/2), is 29 cm⁻¹, with 36% of its kinetic energy on As (13% on As3 and 12% on As1), 35% on Sn (18% on Sn1 and 17% on Sn2) and 29% on Ag. Under 40 cm⁻¹ the fit can be off by tens of cm⁻¹, and can hide a weak instability. A mode can be low because its atoms are heavy, so these shares needn't show which atom is held most loosely.", "A separate calculation of its harmonic spectrum, by frozen waves, found no imaginary mode at its own wavevectors.", "The remaining notes are on the crystal's structure and ground state.", "The ground state's bands, in r²SCAN+rVV10, touch or overlap only slightly, and that functional can close a real gap."]}, "run_times": {"this_property": ["Drawing of randomly displaced supercells: 2 s on 4 vCPUs (AMD EPYC).", "r²SCAN+rVV10 single point, 146 runs: from 17 s (48 atoms, 12 k-points) to 2.2 min (60 atoms, 32 k-points) on 16 vCPUs (AMD EPYC), summing to 97 min.", "phono3py and FourPhonon, phonon Boltzmann transport with three-phonon scattering and randomly sampled four-phonon processes, after a fit of force constants to given forces (12 atoms, 810 three-phonon q-points): 8.9 min on 16 vCPUs (AMD EPYC).", "Together these used 28 vCPU-hours."]}}